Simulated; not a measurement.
{"formula": "KC6O3NH2Cl2", "space_group": "P-1", "property": "a calculation that gave no result", "of": {"calculation": "a search for hops corrected by DFT", "settings": {"ion": "K", "by": "interstitial", "directions": 3}}, "method": {"name": "a search for hops corrected by DFT, for the crystal as relaxed in r²SCAN+rVV10", "program": "UPET 0.3.1, and the DFT code"}, "notes": ["The remaining notes are on the crystal's structure and ground state.", "The gap in r²SCAN+rVV10 is typically 20 to 30% too narrow, by our tests."], "structure": {"cell": {"a": 4.321, "b": 6.66, "c": 14.718, "alpha": 88.63, "beta": 81.11, "gamma": 77.17}, "sites": [["K", "2i", 0.1753, 0.2, 0.4474], ["C", "2i", 0.1415, 0.9765, 0.7765], ["C", "2i", 0.1683, 0.0343, 0.8629], ["C", "2i", 0.2543, 0.0741, 0.693], ["C", "2i", 0.3163, 0.1984, 0.8734], ["C", "2i", 0.4188, 0.2339, 0.7097], ["C", "2i", 0.4423, 0.2959, 0.7987], ["O", "2i", 0.2116, 0.0173, 0.6156], ["O", "2i", 0.2809, 0.5346, 0.3474], ["O", "2i", 0.4221, 0.7211, 0.4452], ["N", "2i", 0.4245, 0.6689, 0.364], ["H", "2i", 0.0773, 0.9535, 0.9222], ["H", "2i", 0.4357, 0.5819, 0.1937], ["Cl", "2i", -0.0301, 0.7699, 0.7631], ["Cl", "2i", 0.3469, 0.272, 0.9832]], "relaxed_in": "r²SCAN+rVV10", "starting_structure": "a measured one from the Crystallography Open Database"}, "ground_state": {"method": "r²SCAN+rVV10", "program": "dft", "energy_above_hull_meV_per_atom": 484, "magnetic_order": "none"}, "notes_on_the_results": {"notes": ["No barrier is given for interstitial K in all three directions, since one candidate hop's saddle wasn't reached or wasn't sought, and the learned potential's rough energy halfway along it, 0.80 eV in this supercell, leaves open that this hop gives a lower path, once 0.15 eV is allowed for that energy's error. The search ran in the learned potential PET-MAD, in a supercell of 120 atoms that repeats every 9.7 Å, with the crystal's lattice held. The interstitial is made by adding K⁺, against a uniform background charge. As the potential relaxes it in this supercell, without DFT, the interstitial can rest in several forms. Form A is at (0.66, 0.35, 0.10), with 4 C at 2.89 to 3.27 Å, 5 Cl at 2.92 to 3.30 Å and 2 H at 2.46 to 2.64 Å. Form B, which is 0.15 eV higher, is at (0.20, 0.55, 0.11), with 4 C at 2.74 to 3.06 Å, 4 Cl at 2.90 to 3.14 Å and 1 H at 2.36 Å. Form C, which is 0.72 eV higher, is at (0.24, 0.60, 0.62), with 1 N at 2.52 Å, 5 O at 2.57 to 2.81 Å, 1 Cl at 2.87 Å and 2 K at 2.84 to 3.31 Å. Form D, which is 0.74 eV higher, is at (0.04, 0.47, 0.54), with 7 O at 2.56 to 2.94 Å, 3 N at 2.87 to 3.21 Å and 2 K at 2.91 Å. In r²SCAN+rVV10, form A is the lowest, and form B is 0.13 eV higher. Energies are counted from the interstitial's lowest form, and the potential's values, in the same supercell, are in brackets. Those values, all of the potential's other figures below and the lengths of the hops come from structures that the potential relaxed and DFT didn't. The interstitial's hops calculated in r²SCAN+rVV10 are one from form A to form B, of 6.09 Å along [120], with its saddle at 0.70 eV (0.79); one from form D to form D, of 1.25 Å, at 0.75 eV (0.81); one from form C to form D, of 1.96 Å, at 0.82 eV (0.83); one from form A to form C, of 5.15 Å, at 0.92 eV (1.00). The potential's own energies, on structures that it relaxed and DFT didn't, give 1.00 eV in this supercell. Taken as they stand, DFT's give a path in all three directions at 0.92 eV. That figure fails a check, so it may be far off, and doesn't count as a value. The path also needs 3 other kinds of hop, with lower saddles, which only the potential calculated. In the supercell the potential has 0.44 eV for the saddle that limits its own easiest path, and on the same structures, with no atom moved, a second potential, PET-OMat, has 0.41 eV.", "The remaining notes are on the crystal's structure and ground state.", "Its volume ends 7% smaller than in the measured structure from which it began. The calculation leaves out thermal and zero-point expansion."]}, "run_times": {"this_calculation": ["The learned potential PET-MAD, relaxations and nudged elastic bands for an interstitial's hops, then single points of the smaller cell in PET-OMat (121 atoms, at least 49 paths, minima and saddles relaxed again with 241 atoms): 5.3 h on 16 vCPUs (Intel Xeon).", "The learned potential PET-MAD, finite-difference Hessian to precondition DFT's steps, 6 runs (121 atoms): 4.1 to 4.7 min each on 4 vCPUs (AMD EPYC), summing to 26 min.", "r²SCAN+rVV10 single point, 15 runs (121 atoms, 1 k-point, charged cell): 10 to 21 s each on 16 vCPUs, summing to 3.3 min.", "Together these used 87 vCPU-hours."]}}